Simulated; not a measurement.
{"formula": "Cs2KHTe", "space_group": "P4/mmm", "property": "effective masses", "method": {"name": "r²SCAN+rVV10 without spin–orbit coupling or phonons, as the bare bands' conductivity masses, averaged over each edge's carriers at 300 K", "program": "The DFT code and BoltzTraP2 26.3.1", "known_error": "In our tests against HSE06 with spin–orbit coupling, r²SCAN's mean masses were 8% off for the electrons of 12 semiconductors and 13% off for the holes of nine, which were mostly too light."}, "notes": ["A carrier's mass is the harmonic mean over directions.", "The distance to the next band is the least at one k-point, among the states within 0.1 eV of the edge.", "Spin–orbit coupling on its heavy atoms can change the masses markedly.", "The remaining notes are on the crystal's structure and ground state.", "The gap in r²SCAN+rVV10 is typically 20 to 30% too narrow, by our tests.", "With spin–orbit coupling a gap in r²SCAN+rVV10 is usually too narrow, so it needn't be nearer the real one than the gap without."], "structure": {"cell": {"a": 5.789, "c": 5.509}, "sites": [["Cs", "2e", 0, 0.5, 0.5], ["K", "1a", 0, 0, 0], ["H", "1b", 0, 0, 0.5], ["Te", "1c", 0.5, 0.5, 0]], "relaxed_in": "r²SCAN+rVV10", "starting_structure": "a calculated one from the Alexandria database"}, "values": {"electron_mass_mₑ": 0.46, "electron_masses_by_direction_mₑ": {"in the ab plane": 0.45, "along c": 0.49}, "electron_density_of_states_mass_mₑ": 0.46, "effective_density_of_conduction_states_at_300_K_per_cm3": 7.8e+18, "conduction_bottom_at": "A", "distance_to_the_next_conduction_band_eV": 1.21, "hole_mass_mₑ": 0.84, "hole_masses_by_direction_mₑ": {"in the ab plane": 1.6, "along c": 0.42}, "hole_density_of_states_mass_mₑ": 0.93, "effective_density_of_valence_states_at_300_K_per_cm3": 2.3e+19, "valence_top_at": "Γ", "distance_to_the_next_valence_band_eV": 0.16}, "ground_state": {"method": "r²SCAN+rVV10", "program": "dft", "energy_above_hull_meV_per_atom": 45, "magnetic_order": "none"}, "run_times": {"this_property": ["r²SCAN+rVV10 single point with band energies, 4 runs (5 atoms, 48 k-points): from 5 s (bands at 3 k-points) to 15 s (bands at 164 k-points) on 4 vCPUs (Intel Xeon), summing to 41 s.", "r²SCAN+rVV10 single point with band energies, 2 runs (5 atoms, 48 k-points, bands at 320 k-points): 5 to 10 s each on 16 vCPUs (Intel Xeon).", "BoltzTraP2, band interpolation and Boltzmann transport (5 atoms, 5 bands, 324 irreducible k-points): 12 s on 4 vCPUs (AMD EPYC).", "Together these used 7.5 vCPU-minutes."]}}